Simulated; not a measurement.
{"fragment": "CHNH2", "formula": "CH3N", "face": "C54-TiSi₂(111)", "about": "Part of a network of reactions for the thermal atomic layer deposition of TiSi2 on itself. The slab was cut from the crystal at rev-vdW-DF2's lattice (a = 4.805, b = 8.267, c = 8.541 Å), and is 6.9 Å thick, with its lowest 42% of atoms held and Si outermost. In rev-vdW-DF2 it had the lowest surface energy of 26 endings of 9 low-index faces that aren't polar, each in its smallest cell, at chemical potentials midway between those of the film's equilibria with its two neighbouring solids. In rev-vdW-DF2's tests of this slab with Cl, CO and an adatom, a finer k-mesh than the energies' moved an energy of adsorption by up to 0.01 eV (1.1%), a wider cell (where the site was the same) by 0.006 eV (0.5%), and more held layers by 0.04 eV (3.5%), where the percentages are of those energies' mean size. The film is taken to be this form of the crystal, though it may grow in another, or be amorphous.", "method": "Plane-wave PAW DFT. rev-vdW-DF2 made the structures and vibrations, from starts that learned potentials proposed, and r²SCAN+rVV10, optB88-vdW and RPBE are single points on those structures. optB88-vdW is close kin to rev-vdW-DF2, so their agreement shows little, and RPBE has no dispersion, so it binds large fragments too weakly. A star marks what is adsorbed. Each fragment is alone in its cell on a clean face, where a film that grows is crowded and rough. Energies are electronic, with no zero-point energy unless they say so. The slab is Ti24Si48, with its lowest 30 atoms held, in a cell of 1.36 nm² by 22.5 Å, with a dipole correction. Its k-mesh is 2×2 shifted for structures and 3×3 for energies, which are extrapolated from a Gaussian smearing of 0.2 eV. Each energy had a search for lower electronic states. rev-vdW-DF2's also tested for a magnet, and the other methods have spin only where it found one. Free molecules and solids were relaxed in rev-vdW-DF2 too, in cells and meshes of their own, and each method has one cutoff for them and the slab. Atoms count as bonded within 1.22 times the sum of their covalent radii plus 0.1 Å, and hollows of different stacking aren't told apart. Wavenumbers are with the slab held still, so by the reduced mass the stretch of a bond to one of its atoms is too low, by up to about half where that atom is much the lighter.", "search": "The learned potential PET-MAD relaxed 40 starts, which were made by docking it at random sites. It then tried 16 changes to the lowest. Another learned potential relaxed 96 more starts. DFT relaxed 5 of the proposed structures.", "known_errors": ["Against 9 binding energies of H, O and small molecules on Ru, Rh and Ir, derived from measurements, the mean absolute error was 0.33 eV (29% of the mean size) in rev-vdW-DF2, 0.49 (43%) in r²SCAN+rVV10, 0.33 (29%) in optB88-vdW and 0.29 (25%) in RPBE. In rev-vdW-DF2, all of them were too strong. RPBE's error is mostly that of NH₃ and two alkanes, which it binds too weakly or not at all. In rev-vdW-DF2, 7 differences between them of over 0.2 eV (0.61 on average) were 25% off, and 100% had the right sign. So rev-vdW-DF2 missed our pass mark (0.2 eV and 25%, with differences under 50% off and 85% right in sign). Trends between faces are barely tested. No measured case had a halogen, a precursor or a large ligand, or was on Mo or a compound.", "A random 75 early fragments were searched again, about three times as hard and from another seed. In rev-vdW-DF2 that found a state over 0.1 eV lower (3% of a mean formation energy) in 6 of them, by at most 0.8 eV. The larger ones among them had had about 50 to 65 starts on PET-MAD, where later ones have 112."], "formation_energy_eV": {"reaction": "CH4(g) + NH3(g) → CHNH2* + 2 H2(g)", "rev-vdW-DF2": 1.2, "r²SCAN+rVV10": 1.37, "optB88-vdW": 1.21, "RPBE": 2.0, "range": "0.80 eV, 55% of their mean size (0.17 eV without RPBE)", "signs": "agree"}, "in_rev-vdW-DF2": {"bonded": "C to 1 Si and 1 Ti; N to 1 Ti", "bonds_to_the_slab_Å": {"C1–Si(s)": [1.81], "C1–Ti(s)": [2.29], "N3–Ti(s)": [2.27]}, "own_bonds_Å": {"C1–H2": 1.09, "C1–N3": 1.42, "N3–H4": 1.02, "N3–H5": 1.02}, "bader_charge_e": -0.94, "bader_charges_e": {"C1": -0.67, "H2": 0.06, "N3": -1.1, "H4": 0.39, "H5": 0.39}, "work_function_eV": {"clean": 4.68, "with_it": 4.21}, "d_band_centre_of_the_bonded_atoms_when_clean_eV": 1.13, "largest_move_of_a_slab_atom_Å": 0.51, "wavenumbers_cm-1": "113 250 264 372 572 590 622 811 1035 1131 1271 1564 3066 3344 3439", "poses_and_their_eV_above_it_on_the_structures_mesh": [["C to 1 Si and 1 Ti; N to 1 Ti", 0.0], ["C to 2 Si; N to 1 Ti", 0.21], ["C to 1 Si and 1 Ti; N to 1 Si", 0.22], ["C to 1 Si and 1 Ti; N to 1 Ti", 0.26], ["C to 1 Si and 1 Ti; N to 1 Si", 0.44]], "structure_Å": "C1 0.00 0.00 1.11; H2 -0.72 0.67 1.58; N3 1.37 0.25 1.40; H4 1.55 1.07 1.98; H5 1.94 -0.55 1.70; Ti(s) 1.06 0.61 -0.83; Si(s) -0.47 -1.46 0.15"}, "run_times": ["a search for a fragment's poses with the learned potential PET-MAD (77 atoms): 172 s on 16 vCPUs (AMD EPYC).", "relaxations with a learned potential, and not DFT (77 atoms): 16 s on one shared H100.", "rev-vdW-DF2 relaxation of a slab, 6 runs (72 to 77 atoms): 25 to 90 s each on 16 vCPUs (AMD EPYC).", "rev-vdW-DF2 single point on a slab, with a search for lower electronic states, 3 runs (72 to 77 atoms): 15 to 210 s each on 16 vCPUs (AMD EPYC).", "r²SCAN+rVV10 single point on a slab, with a search for lower electronic states, 2 runs (72 to 77 atoms): 68 to 114 s each on 16 vCPUs (AMD EPYC).", "optB88-vdW single point on a slab, with a search for lower electronic states, 2 runs (72 to 77 atoms): 23 to 49 s each on 16 vCPUs (AMD EPYC).", "RPBE single point on a slab, with a search for lower electronic states, 2 runs (72 to 77 atoms): 27 to 31 s each on 16 vCPUs (AMD EPYC).", "rev-vdW-DF2 force constants of an adsorbate by finite differences in the DFT code (77 atoms): 419 s on 16 vCPUs (AMD EPYC)."]}